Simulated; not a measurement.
{"formula": "Tl6SeI4", "space_group": "P4/mnc", "property": "relaxed structure and ground state", "method": {"name": "B3LYP", "program": "dft", "in_general": "The crystal is relaxed with density functional theory in a plane-wave PAW code, using B3LYP, a hybrid functional that was fitted to molecules, with a fifth of exact exchange, with spin. DFT starts from a learned potential's guess (PET-MAD or PET-OMat) where that lies near the starting structure, and from the starting structure too where the guess goes far. A few collinear magnetic orders are tried wherever a moment survives, and the relaxation keeps the starting symmetry unless such an order lowers it. All this is at 0 K, for perfectly ordered crystals, without zero-point energy, spin–orbit coupling, a Hubbard U or long-range dispersion forces. Here r²SCAN relaxes each crystal first and searches its magnetic orders. B3LYP then relaxes it again on a coarser k-mesh, and its energy is corrected to the usual mesh by the change that r²SCAN shows between the two. In HSE06, where we tested it, that leaves an error of about 2 meV per atom in an insulator, and up to 20 in a metal. Where both functionals give a crystal no moments and a gap of over 0.15 eV, and r²SCAN shows that the coarser mesh displaces its structure, that is corrected in the same way.", "caveats": ["Spin–orbit coupling, which is left out, may narrow this gap. In our tests on 202 insulators with thallium, pooled over methods from PBE and r²SCAN to hybrids and G₀W₀, it took 0.15 eV off the gap in the median, and up to 1.0."]}, "structure": {"cell": {"a": 10.059, "c": 10.342}, "sites": [["Tl", "4e", 0, 0, 0.2957], ["Tl", "8h", 0.0629, 0.3009, 0], ["Se", "2a", 0, 0, 0], ["I", "8g", 0.2, 0.7, 0.25]], "relaxed_in": "B3LYP", "starting_structure": "a measured one from the Crystallography Open Database", "before_relaxation": {"space_group": "P4/mnc", "cell": {"a": 9.178, "c": 9.675}, "sites": [["Tl", "4e", 0, 0, 0.3054], ["Tl", "8h", 0.1095, 0.317, 0], ["Se", "2a", 0, 0, 0], ["I", "8g", 0.163, 0.663, 0.25]]}}, "values": {"volume_Å3_per_atom": 47.57, "density_g_per_cm3": 5.75, "formation_energy_eV_per_atom": -0.762, "band_gap_eV": 2.97, "least_direct_gap_eV": 2.97, "magnetic_order": "none"}, "measured": ["Measured at an unlisted temperature: a = 9.178 Å and c = 9.675 Å (Johnsen et al., Journal of the American Chemical Society, 2011; COD 4106340). The relaxed volume is 28.4% larger. In the measured cell, the relaxed fractional coordinates put the farthest atom 0.48 Å from its measured place. One Tl atom's 4 nearest I in the measured crystal lie at a mean of 3.49 Å, and in the relaxed one the same atoms lie at a mean of 3.68 Å. One Tl atom's nearest Se in the measured crystal lies at 2.95 Å, and in the relaxed one those two lie 3.06 Å apart. Either the calculation or the measurement may be at fault, since published coordinates are often much less sure than the cell."], "notes_on_the_results": {"notes": ["Relaxed Tl₆SeI₄: space group P4/mnc, 22 atoms in the primitive cell, 47.57 Å³ per atom, 5.75 g/cm³", "Neighbours: Tl1 has 1 Se at 3.06 Å and 4 I at 3.66 Å. Tl2 has 1 Se at 3.09 Å and 4 I (2 at 3.66 and 2 at 3.70 Å). Se has 6 Tl (2 at 3.06 and 4 at 3.09 Å). I has 6 Tl (4 at 3.66 and 2 at 3.70 Å).", "Formation energy: −0.762 eV per atom, from hcp Tl (space group P6_3/mmc), trigonal Se (space group P3_121) and solid I₂ (space group Cmce).", "Magnetism: no moments.", "r²SCAN had relaxed the crystal to 39.05 Å³ per atom.", "Band gap (B3LYP): 2.97 eV, direct, at Γ. Spin–orbit coupling, which is left out, may narrow this gap. In our tests on 202 insulators with thallium, pooled over methods from PBE and r²SCAN to hybrids and G₀W₀, it took 0.15 eV off the gap in the median, and up to 1.0. On this structure r²SCAN's gap is 2.27 eV, and direct."]}, "run_times": {"this_calculation": ["r²SCAN single point, 3 runs (22 atoms): from 13 s (8 k-points) to 53 s (3×3×3 k-mesh, spin-polarised) on 4 vCPUs (AMD EPYC), summing to 90 s.", "r²SCAN relaxation, 2 runs (22 atoms): 10 s (54 k-points, 2 steps) and 13 s (3×3×3 k-mesh, 5 steps) on 16 vCPUs (AMD EPYC).", "B3LYP relaxation, 2 runs (22 atoms, 8 k-points): 59 s (2 steps) and 2.5 min (8 steps) on 32 vCPUs (AMD EPYC).", "r²SCAN single point with band energies (22 atoms, 3×3×3 k-mesh, bands at 30 k-points): 56 s on 16 vCPUs (Intel Xeon).", "r²SCAN single point with band energies (22 atoms, 3×3×3 k-mesh, bands at 3 k-points): 26 s on 4 vCPUs (AMD EPYC).", "B3LYP single point with band energies (22 atoms, 8 k-points, bands at 1 k-point): 64 s on 32 vCPUs (Intel Xeon).", "Together these used 2.9 vCPU-hours."]}}